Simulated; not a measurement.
{"formula": "Ca4Ti3O10", "space_group": "Pbca", "property": "band gap under pressure", "method": {"name": "r²SCAN, from cells of slightly less and more volume with the shape and atoms relaxed, at 0 K", "program": "dft", "known_error": "In our tests of r²SCAN on nine mostly stiff crystals without moments, the gap's dE/d ln V was on average 1.0 eV from the measured one and its dE/dP 7 meV per GPa, though a soft crystal's error per GPa can be many times that."}, "notes": ["The remaining notes are on the crystal's structure and ground state.", "The gap in r²SCAN is typically 20 to 30% too narrow, by our tests."], "caution": "Some of these results are doubtful; see the notes after them.", "values": {"gap_slope_with_pressure_meV_per_GPa": null, "gap_slope_with_log_volume_eV": null, "least_direct_gap_slope_with_log_volume_eV": null, "hydrostatic_bulk_modulus_GPa": 165}, "structure": {"cell": {"a": 5.392, "b": 5.453, "c": 27.007}, "sites": [["Ca", "8c", 0.0056, 0.0391, 0.4304], ["Ca", "8c", 0.0073, 0.5408, 0.7949], ["Ti", "4a", 0, 0, 0], ["Ti", "8c", 0.0005, 0.0082, 0.8578], ["O", "8c", 0.0644, 0.5193, 0.2877], ["O", "8c", 0.0736, 0.5175, 0.5704], ["O", "8c", 0.2104, 0.7125, 0.1512], ["O", "8c", 0.2107, 0.7081, 0.8692], ["O", "8c", 0.2093, 0.7095, 0.9891]], "relaxed_in": "r²SCAN", "starting_structure": "a calculated one from the Materials Project"}, "ground_state": {"method": "r²SCAN", "program": "dft", "energy_above_hull_meV_per_atom": 7, "band_gap_eV": 2.87, "magnetic_order": "none"}, "notes_on_the_results": {"notes": ["With 2% less and more volume (steps of 0.02 in ln V), and the shape and atoms relaxed, the pressure changes by +3.51 and −3.09 GPa, which is a bulk modulus of 165 GPa. Each 1% of volume changes a by 0.33%, b by 0.40% and c by 0.27%.", "The r²SCAN gap changes by +20 meV when squeezed and by +20 meV when stretched. Those make no single slope. The squeezed side alone gives a dE/d ln V of −1.00 eV and the stretched side 1.02, and neither counts as a result.", "The least direct gap changes by −11 meV when squeezed and by +33 meV when stretched. Those make no single slope. The squeezed side alone gives a dE/d ln V of 0.57 eV and the stretched side 1.65, and neither counts as a result."]}, "run_times": {"this_property": ["r²SCAN relaxation in a fixed cell, 6 runs (68 atoms, 50 k-points): from 72 s (4 steps) to 2.2 min (6 steps) on 16 vCPUs (AMD EPYC), summing to 11 min.", "r²SCAN single point with band energies, 3 runs (68 atoms, 18 k-points): from 40 s (bands at 32 k-points) to 41 s (bands at 31 k-points) on 16 vCPUs (AMD EPYC), summing to 2.0 min.", "Together these used 3.4 vCPU-hours."]}}